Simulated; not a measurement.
{"formula": "NaYbS2", "space_group": "R-3m", "property": "band gap", "method": {"name": "HSE06, without phonons or spin–orbit coupling", "program": "dft", "known_error": "We have no test on such magnets, and in our tests on 44 magnetic insulators of 3d metals HSE06 missed the measured gap by 0.7 eV on average."}, "notes": ["Whether the gap is direct is judged in the zone of the magnetic cell, which is 4 times as large as the crystal's primitive cell and folds its bands.", "HSE06 with spin–orbit coupling isn't set up here for magnets.", "Spin–orbit coupling, which is left out, splits a partly filled f shell, and may change this gap markedly.", "The remaining notes are on the crystal's structure and ground state.", "r²SCAN binds trivalent Yb too weakly, by about 0.6 eV for each Yb atom beyond its usual error, and divalent YbCl₂ by 0.4, in our tests against measurement. It also puts Yb's filled 4f levels too high, which narrows the gap of a compound of divalent Yb or closes it.", "r²SCAN can give a metal moments that are too large, or that the real one lacks, and can choose the wrong order."], "caution": "The crystal's structure or ground state is in some doubt; see the notes after the results.", "structure": {"cell": {"a": 3.95, "c": 19.53}, "sites": [["Na", "3a", 0, 0, 0], ["Yb", "3b", 0, 0, 0.5], ["S", "6c", 0, 0, 0.2415]], "relaxed_in": "r²SCAN", "starting_structure": "a measured one from the Crystallography Open Database"}, "values": {"band_gap_eV": 2.24, "gap_type": "direct", "least_direct_gap_eV": 2.24, "band_gap_with_spin_orbit_eV": null, "sizes_of_the_largest_moments_within_atomic_spheres_μB": {"Yb": 0.97}}, "measured": ["The measured optical gap is about 2.7 eV, at an unstated temperature, by optical absorption, taken here to be of the form with space group R-3m (quoted by Jia et al., arXiv:2003.09859, 2020).", "A measured optical gap includes the effect of vibrations, which usually narrow it, by as much as 1 eV in the widest gaps. The exciton's binding lowers it too, and only some calculations include that. It can lie above a calculated one where the gap is indirect or forbidden, or where it is read from a Tauc plot, which depends on the kind of transition that is assumed.", "Measured: band gap 2.7 eV (optical absorption)."], "ground_state": {"method": "r²SCAN", "program": "dft", "energy_above_hull_meV_per_atom": 0, "band_gap_eV": 0.0, "band_gap_with_spin_orbit_eV": 0.0, "magnetic_order": "antiferromagnetic"}, "notes_on_the_results": {"notes": ["The structure was relaxed as a metal's, since r²SCAN leaves it no gap.", "The remaining notes are on the crystal's structure and ground state.", "Learned potentials relaxed some other structures of this formula and put them higher, and DFT didn't calculate them, so one may still be lower.", "With an open 4f shell on Yb, the crystal may really have a gap: in our tests r²SCAN left none in NaYbS₂, to which HSE06 gave 2.2 eV."]}, "run_times": {"this_property": ["HSE06 single point with band energies, 2 runs (16 atoms, 48 k-points, spin-polarised): 21 min (bands at 5 k-points) and 22 min (bands at 7 k-points) on 16 vCPUs (AMD EPYC)."]}}